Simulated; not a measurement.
{"formula": "CaLa4Se5", "space_group": "I4/m", "property": "electric field gradients and quadrupole couplings", "method": {"name": "r²SCAN+rVV10", "program": "dft", "known_error": "In our tests on 74 crystals, 83 quadrupole couplings of various elements lay typically 10% from the measured ones, and within 25% four times in five, though small ones can be far off."}, "notes": ["The gradients are for atoms at rest. Vzz is the tensor's principal value of largest size. A coupling is the size of eQVzz/h, for the isotope's tabulated quadrupole moment Q (Stone, IAEA, INDC(NDS)-0833, 2021). A site's number counts its element's sites in the structure's order."], "caution": "Some of these results are doubtful; see the notes after them.", "structure": {"cell": {"a": 9.561, "c": 6.049}, "sites": [["Ca", "2a", 0, 0, 0], ["La", "8h", 0.1982, 0.4019, 0], ["Se", "2b", 0, 0, 0.5], ["Se", "8h", 0.0981, 0.7087, 0]], "relaxed_in": "r²SCAN+rVV10", "starting_structure": "a calculated one from the Alexandria database"}, "values": {"sites": {"Ca": {"Vzz_1e21_V_per_m2": 0.74, "asymmetry": 0.0, "isotope": "43Ca", "quadrupole_coupling_size_MHz": 0.734, "highest_NQR_line_MHz": 0.157}, "La": {"Vzz_1e21_V_per_m2": 1.13, "asymmetry": 0.4, "Vzz_axis": "at right angles to c", "isotope": "139La", "quadrupole_coupling_size_MHz": 5.65, "highest_NQR_line_MHz": 1.19}, "Se1": {"Vzz_1e21_V_per_m2": 2.47, "asymmetry": 0.0}, "Se2": {"Vzz_1e21_V_per_m2": 1.41, "asymmetry": 0.06}}}, "ground_state": {"method": "r²SCAN+rVV10", "program": "dft", "energy_above_hull_meV_per_atom": 26, "magnetic_order": "none"}, "notes_on_the_results": {"notes": ["At La, a coarser mesh of k-points changes the gradient by 10%.", "At Ca, Se1 and Se2, a coarser mesh of k-points may change the gradient by up to a quarter, or by 0.04 × 10²¹ V/m² where it is small."]}, "run_times": {"this_property": ["r²SCAN+rVV10 single point with electric field gradients, 2 runs (10 atoms): 21 s (768 k-points) and 26 s (1,440 k-points) on 16 vCPUs (AMD EPYC)."]}}